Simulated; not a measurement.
{"formula": "MnCmO4", "space_group": "I4_1/amd", "property": "relaxed structure and formation energy", "method": {"name": "r²SCAN+U (U = 1.7 eV on Mn)", "program": "dft", "known_error": "On oxides and halides with a U in our tests, it missed measured formation enthalpies by 0.03 eV per atom and volumes by 1% on average."}, "notes": ["DFT took every step of the relaxation. No distortion of lower symmetry was looked for, except any that an order of spins or orbitals brings, so the crystal may be unstable against one.", "The values with spin–orbit coupling rest on a further run, with no atom moved and the spins started along c. All the others leave it out. With Pa to Cm we haven't tested the coupling's effect on the formation energy against measurement, and it can differ much between functionals and between programs.", "The hull is built from a list of measured and predicted phases of these elements, in the same method. Most of those were relaxed by a learned potential and then loosely by DFT, which in a few left the potential's cell as it was.", "The energies of the metals with a U, and of O₂, F₂ and Cl₂, each have a shift that is fitted to measured formation enthalpies.", "The density takes Cm's mass number as 247.", "Our list of phases has no other structure of this formula, so none was compared.", "Nearly all the compounds of Cm from which the hull is built are copies of like elements' compounds, so a missing competing phase is likelier than usual.", "Curium has no stable isotope, so this crystal is radioactive.", "In our tests on oxides, the gap in r²SCAN with a U missed measured ones by 0.5 eV on average, and was about as often too wide as too narrow.", "With spin–orbit coupling a gap in r²SCAN+U is usually too narrow, so it needn't be nearer the real one than the gap without.", "r²SCAN+U can choose the wrong magnetic order, or give one to a crystal that really has none."], "caution": "Some of these results are doubtful; see the notes after them.", "values": {"formation_energy_eV_per_atom": -2.413, "energy_above_hull_meV_per_atom": 83, "band_gap_eV": 1.56, "gap_is_direct": false, "least_direct_gap_eV": 1.57, "density_g_per_cm3": 7.29, "volume_Å3_per_atom": 13.9, "magnetic_order": "antiferromagnetic", "kind_of_order_is_decided_in_this_method": true, "net_moment_μB_per_formula_unit": 0.0, "formation_energy_with_spin_orbit_eV_per_atom": -2.404, "band_gap_with_spin_orbit_eV": 1.2, "dimensions_of_bonding": 3, "is_polar": false, "nearest_neighbours_Å": {"Mn–O": 1.69, "Cm–O": 2.38}, "neighbours": {"Mn": "4 O at 1.69 Å [MnO₄ tetrahedron, angles 100 to 114°]", "Cm": "8 O (4 at 2.38 and 4 at 2.46 Å) [distorted CmO₈ triangular dodecahedron]", "O": "1 Mn at 1.69 Å and 2 Cm at 2.38 and 2.46 Å"}, "shortest_distances_of_other_pairs_Å": {"Mn–Cm": 3.18, "Mn–Mn": 3.96, "Cm–Cm": 3.96}, "lowest_mixture_of_other_formulas": [{"formula": "Mn2CmO5", "space_group": "Pbam", "share_of_atoms": 0.667, "formation_energy_eV_per_atom": -2.572, "structure_is_by_analogy": true}, {"formula": "CmO2", "space_group": "Fm-3m", "share_of_atoms": 0.25, "formation_energy_eV_per_atom": -3.125}, {"formula": "O2", "share_of_atoms": 0.083}], "energy_above_that_mixture_meV_per_atom": 83}, "structure": {"origin_choice": 2, "cell": {"a": 7.248, "c": 6.351}, "sites": [["Mn", "4a", 0, 0.75, 0.125], ["Cm", "4b", 0, 0.25, 0.375], ["O", "16h", 0, 0.0705, 0.7041]], "relaxed_in": "r²SCAN+U (U = 1.7 eV on Mn)", "before_relaxation": {"source": "a guess, made by putting other elements into another crystal's structure, with its cell estimated from like compounds, by learned potentials and a fit to DFT's volumes", "space_group": "I4_1/amd", "origin_choice": 2, "cell": {"a": 7.266, "c": 6.332}, "sites": [["Mn", "4a", 0, 0.75, 0.125], ["Cm", "4b", 0, 0.25, 0.375], ["O", "16h", 0, 0.0712, 0.7016]]}}, "notes_on_the_results": {"notes": ["Through its 4 O, Mn shares edges with 2 Cm, and corners with 4 Cm. Through its 8 O, Cm shares edges with 2 Mn and 4 Cm, and corners with 4 Mn.", "The formation energy is relative to Mn's fitted energy, antiferromagnetic distorted double hcp Cm and O₂'s fitted energy.", "The relaxed crystal is itself among the listed phases, one built by analogy with a form of SmVO₄.", "Occupations of the d shells' natural orbitals, out of 1 for each spin, with U = 1.7 eV on Mn: Mn, majority 0.99 × 2, 0.50, 0.49 × 2 and minority 0.38 × 2, 0.35, 0.26, 0.24.", "The electrons with a U may settle in several states, and this is the lowest that a search found in this cell.", "The band gap is indirect, from the zone-boundary point k = (0.5, 0.5, 0) to a point near k = (0, 0, 0.55). The least direct gap lies at a point near k = (0, 0, 0.5). Here k is in the reciprocal axes of the conventional cell."]}, "run_times": {"relaxation_and_ground_state": ["r²SCAN+U single point, 22 runs (spin-polarised): from 15 s (12 atoms, 32 k-points, light settings) to 1.8 min (12 atoms, 6×6×6 k-mesh) on 4 vCPUs (Intel Xeon), summing to 16 min.", "r²SCAN+U search for the lowest filling of the orbitals, 2 runs (12 atoms, 3×3×3 k-mesh, spin-polarised, light settings): 23 to 25 s each on 4 vCPUs (Intel Xeon).", "r²SCAN+U relaxation, 3 runs (12 atoms, 4×4×4 k-mesh, spin-polarised): from 86 s (6 steps) to 3.1 min (7 steps) on 4 vCPUs (Intel Xeon), summing to 6.1 min.", "r²SCAN+U relaxation (12 atoms, 6×6×6 k-mesh, spin-polarised, 4 steps): 88 s on 16 vCPUs (Intel Xeon).", "r²SCAN+U single point with band energies, 3 runs (12 atoms, 6×6×6 k-mesh, spin-polarised): from 19 s (bands at 49 k-points) to 32 s (bands at 46 k-points) on 16 vCPUs (Intel Xeon), summing to 80 s.", "r²SCAN+U single point with band energies (12 atoms, 32 k-points, bands at 12 k-points, spin-polarised): 30 s on 4 vCPUs (Intel Xeon).", "r²SCAN+U+SOC single point with band energies (12 atoms, 32 k-points, bands at 12 k-points): 2.4 min on 4 vCPUs (Intel Xeon).", "r²SCAN+U+SOC single point with band energies (12 atoms, 32 k-points, with a search for the band edges over many further k-points): 2.9 min on 16 vCPUs (Intel Xeon).", "Together these used 3.2 vCPU-hours."]}}